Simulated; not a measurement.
{"formula": "La6Bi5Sb", "space_group": "C2/m", "property": "relaxed structure and formation energy", "method": {"name": "r²SCAN+rVV10", "program": "dft"}, "notes": ["A learned potential took the relaxation's first steps, and DFT finished it. No distortion of lower symmetry was looked for, except any that an order of spins or orbitals brings, so the crystal may be unstable against one.", "The hull is built from a list of measured and predicted phases of these elements, in the same method. Most of those were relaxed by a learned potential and then loosely by DFT, which in a few left the potential's cell as it was.", "Without spin–orbit coupling, which lowers free atoms of Tl, Pb, Bi and Po, the cohesive energy is too high.", "The states at the Fermi level are averaged over about 0.1 eV.", "A label such as La1 counts that element's sites, in the structure's order.", "The formation energy is relative to double hcp La, rhombohedral Bi and rhombohedral Sb.", "Our list of phases has no other structure of this formula, so none was compared."], "structure": {"cell": {"a": 8.095, "b": 14.017, "c": 8.095, "beta": 109.45}, "sites": [["La", "4i", 0.2523, 0, 0.7489], ["La", "8j", 0.2481, 0.3347, 0.7485], ["Bi", "2a", 0, 0, 0], ["Bi", "4g", 0, 0.3325, 0], ["Bi", "4h", 0, 0.1666, 0.5], ["Sb", "2d", 0, 0.5, 0.5]], "relaxed_in": "r²SCAN+rVV10", "before_relaxation": {"source": "a calculated one from the Alexandria database", "space_group": "C2/m", "cell": {"a": 8.13, "b": 14.075, "c": 8.127, "beta": 109.47}, "sites": [["La", "4i", 0.2529, 0, 0.7488], ["La", "8j", 0.2476, 0.3349, 0.7481], ["Bi", "2a", 0, 0, 0], ["Bi", "4g", 0, 0.3323, 0], ["Bi", "4h", 0, 0.1664, 0.5], ["Sb", "2d", 0, 0.5, 0.5]]}}, "values": {"formation_energy_eV_per_atom": -1.34, "energy_above_hull_meV_per_atom": 1, "cohesive_energy_eV_per_atom": 4.75, "band_gap_eV": 0.0, "states_at_fermi_level_per_eV_per_atom": 0.08, "unenhanced_sommerfeld_coefficient_mJ_per_K2_per_mol_of_atoms": 0.18, "density_g_per_cm3": 7.67, "volume_Å3_per_atom": 36.09, "magnetic_order": "none", "formation_energy_with_spin_orbit_eV_per_atom": -1.335, "band_gap_with_spin_orbit_eV": 0.0, "states_at_fermi_level_with_spin_orbit_per_eV_per_atom": null, "dimensions_of_bonding": 3, "is_polar": false, "nearest_neighbours_Å": {"La–Sb": 3.28, "La–Bi": 3.3}, "neighbours": {"La1": "1 Sb at 3.28 Å and 5 Bi (4 at 3.31 and 1 at 3.33 Å)", "La2": "1 Sb at 3.28 Å and 5 Bi (2 at 3.30, 2 at 3.31 and 1 at 3.32 Å)", "Bi1": "6 La (4 at 3.30 and 2 at 3.33 Å) [octahedron]", "Bi2": "6 La (2 at 3.30, 2 at 3.31 and 2 at 3.32 Å) [octahedron]", "Bi3": "6 La at 3.31 Å [octahedron]", "Sb": "6 La at 3.28 Å [octahedron]"}, "lowest_mixture_of_other_formulas": [{"formula": "LaBi", "space_group": "Fm-3m", "share_of_atoms": 0.833, "formation_energy_eV_per_atom": -1.305, "structure_is_from": "the Materials Project"}, {"formula": "LaSb", "space_group": "Fm-3m", "share_of_atoms": 0.167, "formation_energy_eV_per_atom": -1.52, "structure_is_from": "the Materials Project"}], "energy_above_that_mixture_meV_per_atom": 1}, "notes_on_the_results": {"notes": ["The values with spin–orbit coupling rest on a further run, with no atom moved. All the others leave it out. Its states at the Fermi level have no value with spin–orbit coupling, since the further runs, on their own k-points, don't agree well enough with the ground state.", "The relaxed crystal is itself among the listed phases, one from Alexandria.", "No lower state came from starting with parallel spins.", "It has no gap, as the valence and conduction bands overlap, by at least 0.24 eV.", "With spin–orbit coupling it has no gap, as the valence and conduction bands overlap by at least 0.53 eV. Without it there is none, as they overlap by at least 0.24 eV. The two overlaps come from different k-points, so a change in them needn't all be the coupling's."], "on_the_method": {"known_error": "On compounds with a large volume per atom in our tests, it missed measured formation enthalpies by 0.06 eV per atom and volumes by 1.7% on average. Its competing phases and elements may have used any of our builds. Put on one zero, their energies agreed within 0.13 meV per atom in nine of ten, but about one magnetic run in fifty ended in another state."}}, "run_times": {"relaxation_and_ground_state": ["The learned potential PET-MAD, first guess at the structure, which DFT may not use (12 atoms): 15 s on 4 vCPUs (Intel Xeon).", "r²SCAN+rVV10 single point (12 atoms, 3×3×3 k-mesh, spin-polarised): 31 s on 4 vCPUs (Intel Xeon).", "r²SCAN+rVV10 single point, 3 runs (12 atoms, 84 k-points, light settings): from 5 s to 19 s (spin-polarised) on 16 vCPUs, summing to 33 s.", "r²SCAN+rVV10 relaxation, 2 runs (12 atoms): 17 s (100 k-points, 5 steps) and 33 s (6×6×6 k-mesh, 2 steps) on 16 vCPUs.", "r²SCAN+rVV10 single point with band energies, 2 runs (12 atoms, 96 k-points): 40 s (bands at 18 k-points) and 69 s (bands at 150 k-points) on 16 vCPUs (Intel Xeon).", "r²SCAN+rVV10 single point with density of states (12 atoms, 36 k-points, 288-point k-mesh for the density of states): 10 s on 16 vCPUs (AMD EPYC).", "r²SCAN+rVV10+SOC single point with density of states (12 atoms, 36 k-points, 288-point k-mesh for the density of states): 1.9 min on 16 vCPUs (Intel Xeon).", "r²SCAN+rVV10+SOC single point with band energies (12 atoms, 36 k-points, bands at 11 k-points): 16 s on 16 vCPUs (AMD EPYC).", "Together these used 92 vCPU-minutes."]}}